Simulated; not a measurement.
{"formula": "TaNb2Mn9", "space_group": "R-3m", "property": "magnetic moments under pressure", "method": {"name": "r²SCAN, from cells of slightly less and more volume with the shape and atoms relaxed, at 0 K", "program": "dft", "known_error": "In our tests of r²SCAN on three strongly magnetic metals, the net moment's fall with pressure was within 12% of the measured one in two of them, but three times too small in YFe₂, and in 29 crystals whose d ln m/d ln V was 1 or more, another meta-GGA found no magnetic order in half, and typically differed by a factor of two in the rest."}, "notes": ["r²SCAN can give V, Cr or Mn moments that are too large, or that the real metal lacks, and may then make it far too soft. In one test, on ten metals in which a third or more of the atoms were of those elements and had at least 1 μB, three bulk moduli were 24 to 43% below the measured ones, and the rest within 18%.", "The values leave out spin–orbit coupling.", "The remaining notes are on the crystal's structure and ground state.", "A non-collinear magnetic order, of which none was calculated, may be lower.", "r²SCAN can give a metal moments that are too large, or that the real one lacks, and can choose the wrong order.", "r²SCAN's large moments on Mn made several metals' volumes over 5% too large in our tests."], "caution": "The crystal's structure or ground state is in some doubt; see the notes after the results.", "structure": {"cell": {"a": 4.97, "c": 24.004}, "sites": [["Ta", "3a", 0, 0, 0], ["Nb", "6c", 0, 0, 0.1405], ["Mn", "3b", 0, 0, 0.5], ["Mn", "6c", 0, 0, 0.3365], ["Mn", "18h", 0.1618, 0.8382, 0.2483]], "relaxed_in": "r²SCAN", "starting_structure": "a calculated one from the Alexandria database"}, "values": {"log_moment_slope_with_log_volume": 2.06, "hydrostatic_bulk_modulus_GPa": 82.5}, "ground_state": {"method": "r²SCAN", "program": "dft", "energy_above_hull_meV_per_atom": 128, "magnetic_order": "antiferromagnetic"}, "notes_on_the_results": {"notes": ["With 2% less and more volume (steps of 0.02 in ln V), and the shape and atoms relaxed, in the same magnetic order, the pressure changes by +1.76 and −1.55 GPa, which is a bulk modulus of 82.5 GPa. Each 1% of volume changes a by 0.37% and c by 0.26%.", "The integral of the spin density's size, which is 2.36 μB per atom, changes by −4.21% when squeezed and by +4.04% when stretched, so d ln m/d ln V is 2.06.", "The remaining notes are on the crystal's structure and ground state.", "In its magnetic order, a distortion strains the crystal by up to 1.4% and shifts atoms by up to 0.09 Å, which is averaged out in the structure that is given."]}, "run_times": {"this_property": ["r²SCAN relaxation in a fixed cell, 7 runs (24 atoms, 270 k-points, spin-polarised): from 2.9 min (2 steps) to 7.0 min (6 steps) on 16 vCPUs (Intel Xeon), summing to 33 min."]}}